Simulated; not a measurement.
{"formula": "Na3LiSb2S6", "space_group": "C2/m", "property": "relaxed structure and formation energy", "method": {"name": "r²SCAN", "program": "dft", "known_error": "On compounds other than oxides and halides in our tests, it missed measured formation enthalpies by 0.06 eV per atom and volumes by 1.6% on average. Its competing phases and elements may have used any of our builds. Put on one zero, their energies agreed within 0.13 meV per atom in nine of ten, but about one magnetic run in fifty ended in another state."}, "notes": ["A learned potential took the relaxation's first steps, and DFT finished it. No distortion of lower symmetry was looked for, except any that an order of spins or orbitals brings, so the crystal may be unstable against one.", "The values with spin–orbit coupling rest on a further run, with no atom moved. All the others leave it out.", "The hull is built from a list of measured and predicted phases of these elements, in the same method. Most of those were relaxed by a learned potential and then loosely by DFT, which in a few left the potential's cell as it was.", "The states at the Fermi level are averaged over about 0.1 eV.", "A label such as Na1 counts that element's sites, in the structure's order.", "The formation energy is relative to bcc Na, bcc Li, rhombohedral Sb and orthorhombic S₈.", "Our list of phases has no other structure of this formula, so none was compared."], "values": {"formation_energy_eV_per_atom": -0.854, "energy_above_hull_meV_per_atom": 54, "cohesive_energy_eV_per_atom": 3.16, "band_gap_eV": 0.0, "states_at_fermi_level_per_eV_per_atom": 0.45, "unenhanced_sommerfeld_coefficient_mJ_per_K2_per_mol_of_atoms": 1.05, "density_g_per_cm3": 3.39, "volume_Å3_per_atom": 20.87, "magnetic_order": "none", "formation_energy_with_spin_orbit_eV_per_atom": -0.849, "band_gap_with_spin_orbit_eV": 0.0, "states_at_fermi_level_with_spin_orbit_per_eV_per_atom": 0.45, "dimensions_of_bonding": 3, "is_polar": false, "nearest_neighbours_Å": {"Sb–S": 2.63, "Li–S": 2.68, "Na–S": 2.84}, "neighbours": {"Na1": "6 S (2 at 2.84 and 4 at 2.88 Å) [NaS₆ octahedron, angles 82 to 98°]", "Na2": "6 S (2 at 2.84, 2 at 2.88 and 2 at 2.89 Å) [NaS₆ octahedron, angles 82 to 98°]", "Li": "6 S (4 at 2.68 and 2 at 2.69 Å) [LiS₆ octahedron]", "Sb": "6 S (2 at 2.63 and 4 at 2.64 Å) [SbS₆ octahedron]", "S1": "2 Sb at 2.64 Å, 1 Li at 2.69 Å and 3 Na (1 at 2.84 and 2 at 2.88 Å)", "S2": "2 Sb at 2.63 and 2.64 Å, 1 Li at 2.68 Å and 3 Na (1 at 2.84, 1 at 2.88 and 1 at 2.89 Å)"}, "shortest_distances_of_other_pairs_Å": {"Na–Na": 3.78, "Sb–Sb": 3.8, "Li–Sb": 3.8, "Na–Sb": 3.99, "Na–Li": 3.99}, "lowest_mixture_of_other_formulas": [{"formula": "Na3SbS4", "space_group": "P-42_1c", "share_of_atoms": 0.444, "formation_energy_eV_per_atom": -0.941}, {"formula": "NaSbS2", "space_group": "C2/c", "share_of_atoms": 0.333, "formation_energy_eV_per_atom": -0.808, "structure_is_from": "the Materials Project"}, {"formula": "Li3SbS4", "space_group": "Pmn2_1", "share_of_atoms": 0.222, "formation_energy_eV_per_atom": -0.995, "structure_is_from": "the Materials Project"}], "energy_above_that_mixture_meV_per_atom": 54}, "structure": {"cell": {"a": 6.576, "b": 11.401, "c": 7.036, "beta": 108.26}, "sites": [["Na", "2a", 0, 0, 0], ["Na", "4g", 0, 0.332, 0], ["Li", "2d", 0, 0.5, 0.5], ["Sb", "4h", 0, 0.1669, 0.5], ["S", "4i", 0.2363, 0, 0.7248], ["S", "8j", 0.2435, 0.3308, 0.7223]], "relaxed_in": "r²SCAN", "before_relaxation": {"source": "a calculated one from the Alexandria database", "space_group": "C2/m", "cell": {"a": 6.629, "b": 11.482, "c": 7.104, "beta": 108.27}, "sites": [["Na", "2a", 0, 0, 0], ["Na", "4g", 0, 0.3305, 0], ["Li", "2d", 0, 0.5, 0.5], ["Sb", "4h", 0, 0.1666, 0.5], ["S", "4i", 0.2364, 0, 0.7239], ["S", "8j", 0.2421, 0.3314, 0.7203]]}}, "notes_on_the_results": {"notes": ["Through its 6 S, each Na shares edges with 6 Na, 2 Li and 4 Sb, and corners with 2 Li and 4 Sb. Through its 6 S, Li shares edges with 6 Na and 6 Sb, and corners with 6 Na. Through its 6 S, Sb shares edges with 6 Na, 3 Li and 3 Sb, and corners with 6 Na.", "No lower state came from starting with parallel or opposed spins."]}, "run_times": {"relaxation_and_ground_state": ["The learned potential PET-MAD, first guess at the structure, which DFT may not use (12 atoms): 17 s on 4 vCPUs (AMD EPYC).", "r²SCAN single point, 3 runs (12 atoms): from 15 s (32 k-points, spin-polarised) to 20 s (160 k-points, light settings) on 4 vCPUs (Intel Xeon), summing to 55 s.", "r²SCAN single point, 8 runs: from 8 s (12 atoms, 135 k-points, spin-polarised, light settings) to 26 s (24 atoms, 80 k-points, spin-polarised, light settings) on 16 vCPUs (Intel Xeon), summing to 2.3 min.", "r²SCAN relaxation (12 atoms, 160 k-points, 5 steps): 11 s on 16 vCPUs (Intel Xeon).", "r²SCAN single point with band energies (12 atoms, 192 k-points, bands at 272 k-points): 15 s on 16 vCPUs (Intel Xeon).", "r²SCAN single point with density of states (12 atoms, 100 k-points, 800-point k-mesh for the density of states): 14 s on 16 vCPUs (Intel Xeon).", "r²SCAN+SOC single point with density of states (12 atoms, 100 k-points, 800-point k-mesh for the density of states): 39 s on 16 vCPUs (Intel Xeon).", "Together these used 62 vCPU-minutes."]}}